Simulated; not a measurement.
{"formula": "Be2MnCl6", "space_group": "C2/c", "property": "Bader charges", "method": {"name": "r²SCAN+U (U = 1.7 eV on Mn), with Bader's analysis of the density", "program": "our DFT code", "known_error": "In our tests on over 100 crystals, our DFT code's and VASP's mean charges of an element differed by 0.01 e in the median, and by about 0.3 e at most, in perchlorates, where our DFT code's match a calculation with all the electrons."}, "notes": ["Sites are numbered by element in the order of the structure's list, and are given only where an element's atoms differ by 0.05 e or more.", "A Bader charge is not an oxidation state: in a salt it's usually smaller, and in an alloy it also counts how the atoms share the space.", "Our own script averages the atoms' charges, and gives any maximum of the density on a bond between two like atoms of a non-metal or metalloid to those atoms.", "The remaining notes are on the crystal's structure and ground state.", "In our tests on five chlorides and bromides, the gap in r²SCAN with a U was up to 1.5 eV too narrow.", "r²SCAN+U can choose the wrong magnetic order, or give one to a crystal that really has none."], "structure": {"cell": {"a": 12.631, "b": 12.507, "c": 5.839, "beta": 114.34}, "sites": [["Be", "8f", 0.2131, 0.0768, 0.3023], ["Mn", "4e", 0, 0.2911, 0.25], ["Cl", "8f", 0.1151, 0.4039, 0.5973], ["Cl", "8f", 0.1253, 0.2036, 0.0958], ["Cl", "8f", 0.1651, 0.062, 0.5944]], "relaxed_in": "r²SCAN+U (U = 1.7 eV on Mn)", "starting_structure": "a calculated one from the Alexandria database"}, "values": {"mean_charges_e": {"Be": 1.73, "Mn": 1.44, "Cl": -0.82}, "charges_of_unlike_sites_e": {"Cl1": -0.79, "Cl2": -0.78, "Cl3": -0.87}, "mean_basin_volumes_Å3": {"Be": 1.8, "Mn": 13.8, "Cl": 32.0}}, "ground_state": {"method": "r²SCAN+U", "program": "our DFT code", "energy_above_hull_meV_per_atom": 38, "magnetic_order": "antiferromagnetic"}, "run_times": {"this_property": ["Our DFT code, r²SCAN+U single point with Bader charges (18 atoms, 90 k-points, spin-polarised): 2.0 min on 16 vCPUs (Intel Xeon)."]}}